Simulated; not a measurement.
{"formula": "CeRhSe3", "space_group": "Pnma", "property": "refractive index and optical absorption", "method": {"name": "r²SCAN by independent particles, moved to HSE06's gap, without excitons, local fields, phonons or spin–orbit coupling", "program": "dft", "known_error": "We have no test on magnets, and in our tests on 54 other crystals with direct gaps over 1.2 eV, it missed the refractive index measured below the gap by 3% on average."}, "notes": ["In a magnet one shift for all transitions is crude, and those within an ion's own shell, which colour many such crystals, are missing. Its magnetic order, with its orbitals, has less symmetry than the given structure, and so adds to any difference between polarisations. Domains, or warmth, would average that part out. r²SCAN misplaces the f levels of Ce, so the transitions from or to them are unreliable.", "Spin–orbit coupling, which is left out, splits a partly filled f shell, and may change the gap and this spectrum markedly.", "The onsets share the error of HSE06's gap. We have no test on such magnets, and in our tests on 44 magnetic insulators of 3d metals HSE06 missed the measured gap by 0.7 eV on average.", "The remaining notes are on the crystal's structure and ground state.", "r²SCAN leaves the 4f electron of trivalent Ce at the Fermi level, which can make an insulator a metal. A partly filled 4f shell has several states in r²SCAN, and a calculation can end in one that is up to 0.1 eV per atom above the lowest.", "Beside the open 4f shell of trivalent Ce, Eu or Yb, the gap in r²SCAN usually opens at the 4f levels, and was 4 to 8 times too narrow in our tests on five oxides.", "r²SCAN can choose the wrong magnetic order, or give one to a crystal that really has none."], "caution": "Some of these results are doubtful; see the notes after them.", "values": {"refractive_index_at_long_wavelengths": 4.09, "electronic_permittivity": 16.7, "refractive_index_at_589_nm": 3.79, "refractive_index_at_589_nm_by_polarisation": {"along a": 3.98, "along b": 3.95, "along c": 3.48}, "birefringence_at_long_wavelengths": 0.609, "birefringence_at_589_nm": 0.514, "abbe_number": null, "onset_of_direct_absorption_at_1_per_μm_eV": 0.92, "onset_above_band_gap_eV": 0.18, "onset_of_direct_absorption_at_10_per_μm_eV": 1.28, "direct_absorption_at_589_nm_per_μm": 46, "efficiency_of_an_ideal_solar_cell_0.5_μm_thick_by_direct_absorption_percent": 22.0}, "structure": {"cell": {"a": 8.149, "b": 3.975, "c": 13.523}, "sites": [["Ce", "4c", 0.1045, 0.25, 0.1714], ["Rh", "4c", 0.3282, 0.25, 0.9512], ["Se", "4c", 0.0002, 0.25, 0.3983], ["Se", "4c", 0.1796, 0.25, 0.7875], ["Se", "4c", 0.3462, 0.25, 0.5016]], "relaxed_in": "r²SCAN", "starting_structure": "a guess, made by putting other elements into another crystal's structure, and relaxing or resizing it with learned potentials"}, "ground_state": {"method": "r²SCAN", "program": "dft", "energy_above_hull_meV_per_atom": 0, "magnetic_order": "antiferromagnetic", "kind_of_order_is_decided_in_this_method": false}, "notes_on_the_results": {"notes": ["Every transition is moved up by 0.24 eV, which makes the least direct gap 0.74 eV, as in HSE06. That is also its band gap.", "The transition across r²SCAN's least direct gap is forbidden or nearly so: its Kane energy 2|p|²/m is under 0.01 eV. The first transition at that point whose mean Kane energy is 1 eV or more lies 0.70 eV higher.", "The polarisations' onsets lie close together: their spread, from where one reaches 1 per μm to where all do, is 0.06 eV.", "Up to 8 eV, the mean ε₂, smoothed by 0.1 eV, has a peak of 18 at 1.8 eV.", "Light of 589 nm lies above the direct gap, so the index there is the real part of a complex one, which we haven't tested and which can change fast with the wavelength. The mean index doesn't rise from 656 nm to 486, where it is 4.12 and 3.32, so it has no Abbe number.", "Sunlight (AM1.5G) offers 58.2 mA/cm² above the band gap of 0.74 eV, of which a film 500 nm thick on a mirror, with no reflection at its front, absorbs 52.0. With only the radiative loss of a perfect absorber with that gap, a film's efficiency would be 22.0%.", "The order of its spins splits polarisations that the given structure makes alike, so the spread of the onsets is unsure, and the birefringence may owe something to that order.", "The remaining notes are on the crystal's structure and ground state.", "The magnetic order is undecided, since the states that were compared may fill their orbitals differently."]}, "run_times": {"this_property": ["HSE06 single point with band energies, 2 runs (40 atoms, 6 k-points, bands at 2 k-points, spin-polarised): 17 to 53 min each on 32 vCPUs.", "PBEsol+U single point, with its SCF unconverged, 2 runs (40 atoms, 4 k-points, spin-polarised): 4.0 to 7.6 min each on 4 vCPUs (AMD EPYC).", "PBEsol+U single point (40 atoms, 4 k-points, spin-polarised): 16 min on 16 vCPUs (Intel Xeon).", "PBEsol+U single point (40 atoms, 4 k-points, spin-polarised): 1.8 min on 4 vCPUs (AMD EPYC).", "PBEsol+U search for the lowest filling of the orbitals (40 atoms, 4 k-points, spin-polarised, light settings): 5.0 min on 16 vCPUs (Intel Xeon).", "r²SCAN single point with independent-particle optics, with its SCF unconverged, 3 runs (40 atoms, 48 k-points, spin-polarised): from 26 min (300 empty bands) to 77 min (1 k-point for the optics, 185 empty bands) on 16 vCPUs (Intel Xeon), summing to 2.3 h.", "r²SCAN single point with independent-particle optics, 2 runs (40 atoms, 48 k-points, spin-polarised): 38 min (1 k-point for the optics, 185 empty bands) and 1.8 h (300 empty bands, k·p interpolation between the k-points) on 32 vCPUs (Intel Xeon).", "Together these used 161 vCPU-hours."]}}